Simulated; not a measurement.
{"title": "Si₂H₆(g) + H* → Si₂H₅* + H₂(g), at a surface Si atom on H-covered Si(111)", "sort": "exchange with a surface group", "process": "epitaxy on Si from the vapour, or its doping, pretreatment or contamination", "equation": "Si₂H₆(g) + H* → Si₂H₅* + H₂(g)", "surface": "H-covered Si(111): unreconstructed. Each dangling bond bears H. The site is a surface Si atom. In the equation, * marks a group on the surface.", "molecules": ["disilane"], "series": [{"series": "exchange with a surface group, as the reaction changes (crystal: Si; face: (111); cover of the other sites: H; at a surface Si atom)", "what_changes": "the reaction", "here": "Si₂H₆(g) + H* → Si₂H₅* + H₂(g)"}, {"series": "exchange with a surface group, as the face changes (reaction: Si₂H₆(g) + H* → Si₂H₅* + H₂(g); crystal: Si; cover of the other sites: H)", "what_changes": "the face", "here": "(111), at a surface Si atom"}, {"series": "exchange with a surface group, as the crystal changes (reaction: Si₂H₆(g) + H* → Si₂H₅* + H₂(g); face: (111); cover of the other sites: H)", "what_changes": "the crystal", "here": "Si, at a surface Si atom"}], "method": {"slab": "The slab has 8 atomic layers, and was built at the bulk's r²SCAN+rVV10 lattice constants. Its lowest two layers are held, as is the underside's ending of H. The top's reconstruction and cover were chosen, and weren't tested against others. For this record DFT relaxed all but the 27 held atoms of the slab's 90 (Si₇₂H₁₈), in a periodic cell of 11.53 by 11.53 Å at 120° (1.15 nm²) that is 32.5 Å high. Any DFT that went into making the slab beforehand, as for its lattice constants, was done in our DFT code, another plane-wave PAW code.", "dft": "Plane-wave PAW DFT in VASP 6.6.1, with a cutoff of 500 eV, a 2×2 mesh of k-points shifted from Γ by 0.5 and 0.5 of a step, Gaussian smearing of 0.02 eV and a dipole correction. Each gas is one molecule in a box, at the same cutoff. The PAW datasets are VASP's H_GW and Si, whose projectors are applied in real space on slabs. Structures were converged on r²SCAN+rVV10's own forces, to 0.03 eV/Å unless a doubt says otherwise, by our optimiser, in which a learned potential only chooses the next point. Each energy is then a single point from a fresh start, with its total moment held at a whole number. Where a closed shell on a slab had orbitals that polarise easily, or a narrow gap, a start with opposed moments was tried too, and a triplet if that won, if the gap was narrow or, in r²SCAN+rVV10, if one atom had filled and empty levels close together. A molecule with a small gap was tried at other total moments. Other methods began from r²SCAN+rVV10's moments, and on a slab kept an open shell's total. The lowest state is given, and that search can miss a lower one. The values in HSE06-D3(BJ), rev-vdW-DF2 and RPBE are such single points on r²SCAN+rVV10's structures, and not those methods' own minima or saddles. RPBE has no dispersion term, so can put a state that dispersion binds, as it does a large adsorbed molecule, far too high. Short launches in RPBE start each run, seed its spins, and print the charges of r²SCAN+rVV10's orbitals, which they then hold still. Their energies and forces, of which VASP can warn, aren't used.", "search": "Paths were searched with the potential PET-MAD (PET-MAD-S 1.6, learned from r²SCAN without spin), with D3(BJ) added. From 2 choices of reacting atoms it relaxed 112 poses with the bonds half made, tried to climb from 16 of them to saddles, and drove the bonds from 10 other starts, and found 7 paths, repeats included. The choices were of these sorts: the two bonds swap partners; the molecule's Si atom gives one of its own H atoms to the leaving group, and takes the surface's. 3 of the lowest paths were then tried in DFT. The record gives one that runs downhill from the gas if there is one, and otherwise the lowest, preferring those without side reactions. Each saddle has a negative curvature in DFT, and was followed down on both sides. A lower path, or another reaction altogether, may exist. Any barrier between the gas and the path's start wasn't searched for in DFT.", "clusters": "A value “on a cluster” is the slab's in HSE06-D3(BJ), plus the named method's less HSE06-D3(BJ)'s on H16Si6, which is cut from each structure around the reacting atoms, with H on its 9 cut bonds. A gas is its own cluster. Those runs are PySCF's, all-electron and scalar-relativistic (X2C), with density fitting and no counterpoise correction. The functionals are in x2c-TZVPPall with added diffuse functions, and the VV10 and rVV10 terms are evaluated on densities that were converged without them. CCSD(T) is on restricted Hartree–Fock orbitals in x2c-TZVPPall, with a frozen core, and without the empty natural orbitals that MP2 and HSE06 hardly fill. MP2 adds those orbitals and the step to x2c-QZVPPall with diffuse functions, without extrapolating. Whatever the cluster leaves out, such as most of a molecule's binding by dispersion, stays the hybrid's. As a test of the cut, the change from r²SCAN+rVV10 to HSE06-D3(BJ) in the barrier differs by 0.01 eV between cluster and slab, or 0% of that value. In six other cases, ωB97M-V's values on a cluster lay a mean 0.07 eV (6%) from its values on the whole slab in our DFT code, mostly binding more, and 0.19 eV (25%) for one adsorption.", "zero_point_terms": "They are harmonic, from the vibrations of 13 atoms at and around the reacting bonds, with all the others held. Each is for r²SCAN+rVV10's own states, and needn't suit a method whose value is between others. DFT's are from central differences of 0.03 Å, which soften the turning of an X–H, so that a free H₂'s or HF's reads up to about 200i cm⁻¹. "}, "known_errors": ["This sort of step hasn't been checked against measurements. Where 17 of our saddles' energies from the gas were set against experiments, mostly for small molecules on silicon and metals, r²SCAN+rVV10 was off by 0.38 eV on average (70% of their mean size), and too low in 16. On the same structures the error was 0.30 eV (55%) in rev-vdW-DF2, 0.28 eV (51%) in RPBE. These checks, and any counts of repeated searches, are from calculations in our DFT code, another code. On our DFT code's structures for 81 cases, VASP's barriers and energies differed from that code's by a mean 0.016 eV in r²SCAN+rVV10 (1.4% of their mean size), by 0.009 eV or less in HSE06-D3(BJ) and RPBE (under 1%), and by 0.031 eV in rev-vdW-DF2 (3%). In the 38 quickest of 64 cases that were repeated whole, r²SCAN+rVV10's values differed by a median 0.013 eV (1%). But three of those searches ended with another path or site, and had values up to fourfold, or 1.5 eV, apart.", "In 94 random steps of this kind, a second search with two to four times the tries found a path more than 0.1 eV lower, or one with no barrier, in 6, where barriers averaged 1.0 eV. Six slower ones hadn't ended, and neither search can find a mechanism that wasn't among its routes.", "In our DFT code, a finer k-mesh moved barriers and reaction energies by under 0.01 eV on average (under 1%), and by 0.17 eV at most.", "Energies are electronic ones, extrapolated to no smearing, with no zero-point, thermal or entropy terms and no spin–orbit coupling. They hold for this slab and coverage, and the slab's size wasn't varied for this case."], "reacting_bonds": {"site_and_mechanism": "the molecule's Si atom gives one of its own H atoms to the leaving group, and takes the surface's", "bonds_to_form": ["Si92–Si5", "Si92–H89", "H94–H93"], "bonds_to_break": ["Si92–H93", "Si92–H94", "Si5–H89"]}, "outcome": "One saddle was found on the path.", "values": [{"quantity": "barrier", "definition": "The energy of the saddle less that of the path's start.", "eV": {"r²SCAN+rVV10": 2.14, "CCSD(T) on a cluster": 2.34, "HSE06-D3(BJ)": 2.16, "rev-vdW-DF2": 2.04, "RPBE": 2.08, "ωB97M-V on a cluster": 2.25}, "agreement": "The slab's 3 methods with dispersion span 0.12 eV, or 6% of r²SCAN+rVV10's value.", "zero_point_term_to_add_eV": {"r²SCAN+rVV10": -0.11}}, {"quantity": "saddle's energy from the gas", "definition": "The energy of the saddle less that of the reactants apart. It's negative where the saddle lies below the gas's level.", "eV": {"r²SCAN+rVV10": 1.94, "CCSD(T) on a cluster": 2.05, "HSE06-D3(BJ)": 1.84, "rev-vdW-DF2": 1.79, "RPBE": 2.2, "ωB97M-V on a cluster": 1.95}, "agreement": "The slab's 3 methods with dispersion agree on the sign, and span 0.15 eV, or 8% of r²SCAN+rVV10's value. RPBE, without dispersion, has the same sign as r²SCAN+rVV10.", "zero_point_term_to_add_eV": {"r²SCAN+rVV10": -0.1}}, {"quantity": "reverse barrier", "definition": "The energy of the saddle less that of the path's end.", "eV": {"r²SCAN+rVV10": 2.27, "CCSD(T) on a cluster": 2.45, "HSE06-D3(BJ)": 2.37, "rev-vdW-DF2": 2.23, "RPBE": 2.07, "ωB97M-V on a cluster": 2.31}, "agreement": "The slab's 3 methods with dispersion span 0.14 eV, or 6% of r²SCAN+rVV10's value.", "zero_point_term_to_add_eV": {"r²SCAN+rVV10": 0.01}}, {"quantity": "largest rise", "definition": "Each method's own largest rise from one state to a later one, between the reactants and the products, among the states that it calculated. In r²SCAN+rVV10 it's from the path's start to the saddle.", "eV": {"r²SCAN+rVV10": 2.14, "CCSD(T) on a cluster": 2.34, "HSE06-D3(BJ)": 2.16, "rev-vdW-DF2": 2.04, "RPBE": 2.2, "ωB97M-V on a cluster": 2.25}, "agreement": "The slab's 3 methods with dispersion span 0.12 eV, or 6% of r²SCAN+rVV10's value.", "zero_point_term_to_add_eV": {"r²SCAN+rVV10": -0.11}}, {"quantity": "adsorption energy", "definition": "The energy of the path's start less that of the reactants apart. It's negative where the gas binds, before it reacts. Only places near the reacting sites were searched.", "eV": {"r²SCAN+rVV10": -0.2, "CCSD(T) on a cluster": -0.29, "HSE06-D3(BJ)": -0.33, "rev-vdW-DF2": -0.25, "RPBE": 0.12, "ωB97M-V on a cluster": -0.3}, "agreement": "The slab's 3 methods with dispersion agree on the sign, and span 0.13 eV, or 65% of r²SCAN+rVV10's value. RPBE, without dispersion, has the opposite sign to r²SCAN+rVV10.", "zero_point_term_to_add_eV": {"r²SCAN+rVV10": 0.02}}, {"quantity": "reaction energy", "definition": "The energy of the products apart less that of the reactants apart. It's negative where the step releases energy. The surface after was relaxed from this path's end, and may not be in its lowest form.", "eV": {"r²SCAN+rVV10": -0.29, "CCSD(T) on a cluster": -0.35, "HSE06-D3(BJ)": -0.48, "rev-vdW-DF2": -0.39, "RPBE": 0.12, "ωB97M-V on a cluster": -0.3}, "agreement": "The slab's 3 methods with dispersion agree on the sign, and span 0.19 eV, or 66% of r²SCAN+rVV10's value. RPBE, without dispersion, has the opposite sign to r²SCAN+rVV10.", "zero_point_term_to_add_eV": {"r²SCAN+rVV10": -0.11}}, {"quantity": "reaction energy before anything leaves", "definition": "The energy of the path's end less that of the reactants apart.", "eV": {"r²SCAN+rVV10": -0.32, "CCSD(T) on a cluster": -0.4, "HSE06-D3(BJ)": -0.53, "rev-vdW-DF2": -0.44, "RPBE": 0.13, "ωB97M-V on a cluster": -0.35}, "agreement": "The slab's 3 methods with dispersion agree on the sign, and span 0.21 eV, or 66% of r²SCAN+rVV10's value. RPBE, without dispersion, has the opposite sign to r²SCAN+rVV10.", "zero_point_term_to_add_eV": {"r²SCAN+rVV10": -0.1}}, {"quantity": "desorption energy of what leaves", "definition": "The energy of the products apart less that of the path's end. It includes the surface's relaxation afterwards, and no barrier to it was searched for.", "eV": {"r²SCAN+rVV10": 0.03, "CCSD(T) on a cluster": 0.05, "HSE06-D3(BJ)": 0.06, "rev-vdW-DF2": 0.05, "RPBE": 0.0, "ωB97M-V on a cluster": 0.05}, "agreement": "The slab's 3 methods with dispersion agree on the sign, and span 0.03 eV.", "zero_point_term_to_add_eV": {"r²SCAN+rVV10": -0.01}}], "rate_constants": {"about": "log₁₀ of rates in s⁻¹ over one saddle at one site, by harmonic transition-state theory. Each takes its method's energies, and r²SCAN+rVV10's quantum vibrations of the atoms that the zero-point terms cover, with those under 50 cm⁻¹ raised to that. The spread is that of the methods with dispersion. It isn't the whole error, since tunnelling, other paths, anharmonic motion and the other atoms' entropy are left out. None is given where a barrier is too low for the theory, or from a molecule that the method binds by under 3kT. They haven't been checked against measurements, and aren't rates of growth or etching.", "tables": [{"of": "From the gas over the saddle. It's for a free site and an ideal gas at 1 Torr, and holds while adsorbed molecules mostly desorb again. None is given where they would mostly fill the site.", "rates": [{"celsius": 400, "log10_per_second": {"r²SCAN+rVV10": -10.1, "CCSD(T) on a cluster": -10.8, "HSE06-D3(BJ)": -9.2, "rev-vdW-DF2": -8.9, "RPBE": -12.0, "ωB97M-V on a cluster": -10.1}, "spread_in_decades": 1.9}, {"celsius": 600, "log10_per_second": {"r²SCAN+rVV10": -6.6, "CCSD(T) on a cluster": -7.2, "HSE06-D3(BJ)": -6.0, "rev-vdW-DF2": -5.7, "RPBE": -8.1, "ωB97M-V on a cluster": -6.7}, "spread_in_decades": 1.5}, {"celsius": 800, "log10_per_second": {"r²SCAN+rVV10": -4.4, "CCSD(T) on a cluster": -4.9, "HSE06-D3(BJ)": -3.9, "rev-vdW-DF2": -3.7, "RPBE": -5.6, "ωB97M-V on a cluster": -4.4}, "spread_in_decades": 1.2}, {"celsius": 1000, "log10_per_second": {"r²SCAN+rVV10": -2.8, "CCSD(T) on a cluster": -3.3, "HSE06-D3(BJ)": -2.4, "rev-vdW-DF2": -2.2, "RPBE": -3.9, "ωB97M-V on a cluster": -2.9}, "spread_in_decades": 1.1}]}, {"of": "From the path's start over the saddle. The molecule can desorb instead, so this doesn't rank gases by how readily they react.", "rates": [{"celsius": 400, "log10_per_second": {"r²SCAN+rVV10": -1.7, "CCSD(T) on a cluster": -3.2, "HSE06-D3(BJ)": -1.8, "rev-vdW-DF2": -0.9, "RPBE": null, "ωB97M-V on a cluster": -2.5}, "spread_in_decades": 2.3}, {"celsius": 600, "log10_per_second": {"r²SCAN+rVV10": null, "CCSD(T) on a cluster": 0.7, "HSE06-D3(BJ)": 1.8, "rev-vdW-DF2": 2.5, "RPBE": null, "ωB97M-V on a cluster": 1.3}}, {"celsius": 800, "log10_per_second": {"r²SCAN+rVV10": null, "CCSD(T) on a cluster": 3.2, "HSE06-D3(BJ)": 4.0, "rev-vdW-DF2": null, "RPBE": null, "ωB97M-V on a cluster": 3.6}}]}]}, "notes": ["HSE06-D3(BJ)'s exact exchange is on VASP's coarser grid (PRECFOCK = Fast). "], "states": {"about": "All of these are r²SCAN+rVV10's, unless a key names another method. An atom's number is its place in the cell, and a bonded neighbour is any atom within about 1.3 times the sum of the covalent radii, which at a saddle can be a mere contact. Energies count from the surface before the step, with any arriving gas far away. An imaginary wavenumber is from DFT's curvature along a direction that the optimiser's model gave, so its size is roughly a lower limit. Stiff vibrations are the harmonic ones above 1300 cm⁻¹, of the atoms around the reacting bonds alone. A slab's gap and edges are those of the whole thin slab at its k-points, surface states and underside included, so they aren't the material's own. Those points omit Γ, so they can overstate even the slab's gap, and serve only to compare states. Where a molecule has no bound empty level, its LUMO is a state of its box. The dipole is the whole cell's, and is positive where its positive end is on top. Bader's charges are left out where their basins were doubtful, and on a slab with covalent bonds between like atoms, where their signs can mislead. Hirshfeld's are on another scale, and are usually several times smaller. ", "in_order": [{"state": "the surface before the step", "is": "a minimum", "lengths_Å": {"Si5–H89": 1.5}, "stiff_vibrations_per_cm": [2143], "bonded_neighbours_Å": {"Si5": "H89 1.50, Si18 2.35, Si17 2.35, Si14 2.35", "H89": "Si5 1.50"}, "hirshfeld_charges_e": {"Si5": 0.06, "H89": -0.07}, "gap_eV": {"r²SCAN+rVV10": 1.26, "HSE06-D3(BJ)": 1.68}, "band_edges_from_the_vacuum_eV": {"r²SCAN+rVV10": {"highest_filled": -5.0, "lowest_empty": -3.74}, "HSE06-D3(BJ)": {"highest_filled": -5.24, "lowest_empty": -3.56}}, "dipole_e_Å": 0.0}, {"state": "the arriving gas", "is": "a molecule of Si₂H₆", "lengths_Å": {"H94–H93": 2.41, "Si92–H93": 1.48, "Si92–H94": 1.48}, "stiff_vibrations_per_cm": [2206, 2213, 2216, 2217, 2226, 2227], "bonded_neighbours_Å": {"Si92": "H95 1.48, H93 1.48, H94 1.48, Si91 2.33", "H93": "Si92 1.48", "H94": "Si92 1.48"}, "hirshfeld_charges_e": {"Si92": 0.22, "H93": -0.07, "H94": -0.07}, "homo_lumo_gap_eV": {"r²SCAN+rVV10": 7.19, "HSE06-D3(BJ)": 7.48}}, {"state": "the path's start", "is": "a minimum", "energy_eV": -0.2, "lengths_Å": {"Si92–Si5": 5.55, "Si92–H89": 4.49, "H94–H93": 2.41, "Si92–H93": 1.48, "Si92–H94": 1.48, "Si5–H89": 1.49}, "stiff_vibrations_per_cm": [2148, 2200, 2208, 2211, 2214, 2221, 2225], "bonded_neighbours_Å": {"Si5": "H89 1.49, Si18 2.34, Si17 2.35, Si14 2.35", "H89": "Si5 1.49", "Si92": "H94 1.48, H93 1.48, H95 1.48, Si91 2.34", "H93": "Si92 1.48", "H94": "Si92 1.48"}, "hirshfeld_charges_e": {"Si5": 0.06, "H89": -0.07, "Si92": 0.21, "H93": -0.07, "H94": -0.07}, "gap_eV": {"r²SCAN+rVV10": 1.26, "HSE06-D3(BJ)": 1.68}, "dipole_e_Å": -0.01}, {"state": "the saddle", "is": "a saddle", "energy_eV": 1.94, "lengths_Å": {"Si92–Si5": 4.36, "Si92–H89": 3.16, "H94–H93": 1.06, "Si92–H93": 1.65, "Si92–H94": 1.56, "Si5–H89": 1.49}, "angles_deg": {"H93–Si92–Si5": 147, "H94–Si92–Si5": 131, "H89–Si5–Si92": 31, "H93–Si92–H89": 148, "H94–Si92–H89": 144, "Si5–H89–Si92": 135, "Si92–H93–H94": 66, "Si92–H94–H93": 75}, "imaginary_wavenumber_per_cm": 738, "stiff_vibrations_per_cm": [1746, 2017, 2138, 2145, 2194, 2205, 2213], "bonded_neighbours_Å": {"Si5": "H89 1.49, Si17 2.34, Si18 2.35, Si14 2.35", "H89": "Si5 1.49", "Si92": "H95 1.50, H94 1.56, H93 1.65, Si91 2.35", "H93": "Si92 1.65", "H94": "Si92 1.56"}, "hirshfeld_charges_e": {"Si5": 0.06, "H89": -0.07, "Si92": 0.1, "H93": 0.02, "H94": 0.01}, "gap_eV": {"r²SCAN+rVV10": 1.26, "HSE06-D3(BJ)": 1.68}, "dipole_e_Å": 0.06}, {"state": "the path's end", "is": "a minimum", "energy_eV": -0.32, "lengths_Å": {"Si92–Si5": 2.35, "Si92–H89": 1.49, "H94–H93": 0.74, "Si92–H93": 4.45, "Si92–H94": 4.69, "Si5–H89": 3.13}, "stiff_vibrations_per_cm": [2176, 2187, 2202, 2218, 2226, 4359], "bonded_neighbours_Å": {"Si5": "Si14 2.35, Si92 2.35, Si17 2.35, Si18 2.35", "H89": "Si92 1.49", "Si92": "H89 1.49, H95 1.49, Si91 2.34, Si5 2.35", "H93": "H94 0.74", "H94": "H93 0.74"}, "hirshfeld_charges_e": {"Si5": 0.0, "H89": -0.07, "Si92": 0.13, "H93": 0.0, "H94": -0.01}, "gap_eV": {"r²SCAN+rVV10": 1.26, "HSE06-D3(BJ)": 1.68}, "dipole_e_Å": 0.0}, {"state": "the surface after the step", "is": "a minimum", "lengths_Å": {"Si92–Si5": 2.35, "Si92–H89": 1.49, "Si5–H89": 3.13}, "stiff_vibrations_per_cm": [2176, 2186, 2203, 2218, 2225], "bonded_neighbours_Å": {"Si5": "Si92 2.35, Si14 2.35, Si18 2.35, Si17 2.35", "H89": "Si92 1.49", "Si92": "H89 1.49, H95 1.49, Si91 2.34, Si5 2.35"}, "hirshfeld_charges_e": {"Si5": 0.0, "H89": -0.07, "Si92": 0.13}, "gap_eV": {"r²SCAN+rVV10": 1.26, "HSE06-D3(BJ)": 1.68}, "band_edges_from_the_vacuum_eV": {"r²SCAN+rVV10": {"highest_filled": -5.0, "lowest_empty": -3.74}, "HSE06-D3(BJ)": {"highest_filled": -5.24, "lowest_empty": -3.56}}, "dipole_e_Å": 0.0}, {"state": "the leaving gas", "is": "a molecule of H₂", "lengths_Å": {"H94–H93": 0.74}, "stiff_vibrations_per_cm": [4383], "bonded_neighbours_Å": {"H93": "H94 0.74", "H94": "H93 0.74"}, "hirshfeld_charges_e": {"H93": 0.0, "H94": 0.0}, "homo_lumo_gap_eV": {"r²SCAN+rVV10": 10.86, "HSE06-D3(BJ)": 11.46}}]}, "structures": {"about": "Positions in Å of the reacting groups and the atoms that hold them, with the vacuum along +z. The slab is periodic in its plane, so two bonded atoms may be printed a cell apart. The minima and saddles are r²SCAN+rVV10's.", "the path's start": "Si5 1.92 5.56 17.66; Si14 1.92 3.33 16.91; Si17 0.00 6.66 16.89; Si18 3.85 6.66 16.89; H89 1.93 5.58 19.15; Si91 2.56 2.77 21.72; Si92 4.73 3.59 22.02; H93 5.33 2.99 23.25; H94 5.60 3.26 20.87; H95 4.70 5.06 22.19; H96 1.90 3.45 20.59; H97 2.58 1.31 21.46; H98 1.77 3.02 22.95", "the saddle": "Si5 1.92 5.56 17.65; Si14 1.92 3.33 16.91; Si17 0.00 6.66 16.88; Si18 3.85 6.66 16.90; H89 1.90 5.59 19.15; Si91 1.74 3.33 21.81; Si92 3.76 4.47 21.45; H93 4.06 3.28 22.54; H94 4.81 3.37 21.79; H95 3.95 5.36 22.65; H96 0.68 4.03 21.03; H97 1.89 1.96 21.26; H98 1.27 3.24 23.21", "the path's end": "Si5 1.93 5.54 17.68; Si14 1.92 3.33 16.91; Si17 0.01 6.65 16.90; Si18 3.84 6.65 16.89; H89 1.56 7.07 20.39; Si91 0.91 4.13 21.31; Si92 2.05 5.71 20.02; H93 5.68 3.66 21.58; H94 5.91 3.25 21.00; H95 3.49 5.65 20.40; H96 -0.52 4.07 20.96; H97 1.52 2.79 21.13; H98 1.04 4.52 22.74"}, "run_times": ["relaxations with the learned potential PET-MAD and D3(BJ) (90 atoms): 23 s on 8 vCPUs (AMD EPYC).", "search for the step's paths with the learned potential PET-MAD and D3(BJ) (98 atoms): 3,048 s on 16 vCPUs (AMD EPYC).", "single points of a molecule or a capped cluster in HSE06-D3(BJ), ωB97M-V, r²SCAN+rVV10, in a triple-zeta basis, in PySCF, 7 runs (2 to 22 atoms): 5 to 208 s each on 8 vCPUs (AMD EPYC, Intel Xeon).", "CCSD(T) of a molecule or a capped cluster in a triple-zeta basis, with MP2 in a quadruple-zeta one, in PySCF, 7 runs (2 to 22 atoms): 4 to 437 s each on 8 vCPUs (AMD EPYC, Intel Xeon)."]}